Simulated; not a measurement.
{"formula": "Na2AgCuCl4", "space_group": "Pmn2_1", "property": "relaxed structure and formation energy", "method": {"name": "r²SCAN+rVV10", "program": "dft"}, "notes": ["A learned potential took the relaxation's first steps, and DFT finished it. No distortion of lower symmetry was looked for, except any that an order of spins or orbitals brings, so the crystal may be unstable against one.", "The hull is built from a list of measured and predicted phases of these elements, in the same method. Most of those were relaxed by a learned potential and then loosely by DFT, which in a few left the potential's cell as it was.", "In our tests the cohesive energies of 22 transition metals missed by 0.4 eV per atom on average, and a compound carries its elements' errors in proportion.", "A label such as Cl1 counts that element's sites, in the structure's order.", "The formation energy is relative to bcc Na, fcc Ag, fcc Cu and Cl₂ molecules.", "Our list of phases has no other structure of this formula, so none was compared.", "r²SCAN binds monovalent Cu in halides too weakly against divalent Cu and the metal, by 0.3 to 0.5 eV for each Cu atom in our tests against measurement. So it makes the real CuCl, CuBr and CuI unstable, and halides with less Cu too stable.", "r²SCAN+rVV10 puts Cu's and Ag's filled d levels too high, so such a compound's gap is typically 1 to 2 eV too narrow, and can close."], "caution": "Some of these results are doubtful; see the notes after them.", "values": {"formation_energy_eV_per_atom": -1.33, "energy_above_hull_meV_per_atom": 70, "cohesive_energy_eV_per_atom": 3.18, "band_gap_eV": 1.54, "gap_is_direct": true, "least_direct_gap_eV": 1.54, "density_g_per_cm3": 3.49, "volume_Å3_per_atom": 21.36, "magnetic_order": "none", "dimensions_of_bonding": 3, "is_polar": true, "nearest_neighbours_Å": {"Cu–Cl": 2.23, "Ag–Cl": 2.56, "Na–Cl": 2.8}, "neighbours": {"Na": "6 Cl at 2.80 to 2.85 Å [NaCl₆ trigonal prism]", "Ag": "5 Cl (1 at 2.56, 2 at 2.59 and 2 at 2.89 Å) [distorted AgCl₅ square pyramid]", "Cu": "4 Cl (1 at 2.23, 2 at 2.29 and 1 at 2.65 Å) [CuCl₄, with angles of 92, 94, 101 and 129°]", "Cl1": "1 Ag at 2.56 Å, 1 Cu at 2.65 Å and 4 Na (2 at 2.80 and 2 at 2.81 Å)", "Cl2": "1 Cu at 2.23 Å and 4 Na (2 at 2.82 and 2 at 2.85 Å)", "Cl3": "1 Cu at 2.29 Å, 2 Ag at 2.59 and 2.89 Å and 2 Na at 2.84 and 2.85 Å"}, "shortest_distances_of_other_pairs_Å": {"Na–Cu": 3.43, "Na–Ag": 3.55, "Ag–Cu": 3.71, "Na–Na": 3.77}, "lowest_mixture_of_other_formulas": [{"formula": "NaCl", "space_group": "Fm-3m", "share_of_atoms": 0.5, "formation_energy_eV_per_atom": -2.147, "structure_is_from": "the Materials Project"}, {"formula": "AgCl", "space_group": "Fm-3m", "share_of_atoms": 0.25, "formation_energy_eV_per_atom": -0.673, "structure_is_from": "the Materials Project"}, {"formula": "Cu3Cl4", "space_group": "I-42m", "share_of_atoms": 0.219, "formation_energy_eV_per_atom": -0.725, "structure_is_from": "OQMD"}, {"formula": "Cu", "share_of_atoms": 0.031}], "energy_above_that_mixture_meV_per_atom": 70}, "structure": {"cell": {"a": 7.704, "b": 6.411, "c": 6.918}, "sites": [["Na", "4b", 0.2448, 0.3387, 0], ["Ag", "2a", 0, 0.1218, 0.5298], ["Cu", "2a", 0, 0.7831, 0.9644], ["Cl", "2a", 0, 0.4629, 0.7233], ["Cl", "2a", 0, 0.5719, 0.2196], ["Cl", "4b", 0.2301, 0.9437, 0.816]], "relaxed_in": "r²SCAN+rVV10", "before_relaxation": {"source": "a calculated one from the Alexandria database", "space_group": "Pmn2_1", "cell": {"a": 8.572, "b": 7.236, "c": 6.865}, "sites": [["Na", "4b", 0.2487, 0.1889, 0], ["Ag", "2a", 0, 0.3257, 0.4868], ["Cu", "2a", 0, 0.6777, 0.992], ["Cl", "2a", 0, 0.3743, 0.8679], ["Cl", "2a", 0, 0.66, 0.3338], ["Cl", "4b", 0.2316, 0.8262, 0.8951]]}}, "notes_on_the_results": {"notes": ["The crystal's relaxation moved far from the starting structure.", "Through its 6 Cl, Na shares edges with 4 Na, 2 Ag and 2 Cu, and corners with 6 Na (Na–Cl–Na 156 to 168°), 2 Ag and 2 Cu. Through its 5 Cl, Ag shares edges with 4 Na and 1 Cu, and corners with 4 Na, 4 Ag (Ag–Cl–Ag 162°) and 3 Cu. Through its 4 Cl, Cu shares edges with 4 Na and 1 Ag, and corners with 4 Na and 3 Ag.", "No moments survive from a start with parallel spins.", "The band gap is direct, at Γ."], "on_the_method": {"known_error": "On compounds with a large volume per atom in our tests, it missed measured formation enthalpies by 0.06 eV per atom and volumes by 1.7% on average. Its competing phases and elements may have used any of our builds. Put on one zero, their energies agreed within 0.13 meV per atom in nine of ten, but about one magnetic run in fifty ended in another state."}}, "run_times": {"relaxation_and_ground_state": ["The learned potential PET-MAD, first guess at the structure, which DFT may not use (16 atoms): 25 s on 4 vCPUs (AMD EPYC).", "r²SCAN+rVV10 single point (16 atoms, 24 k-points, spin-polarised): 11 s on 4 vCPUs (AMD EPYC).", "r²SCAN+rVV10 single point (16 atoms, 120 k-points): 6 s on 16 vCPUs (AMD EPYC).", "r²SCAN+rVV10 relaxation, 2 runs (16 atoms): 11 s (36 k-points, 2 steps) and 18 s (24 k-points, 15 steps) on 16 vCPUs.", "r²SCAN+rVV10 single point with band energies (16 atoms, 36 k-points, bands at 55 k-points): 11 s on 16 vCPUs (AMD EPYC).", "r²SCAN+rVV10 single point with band energies (16 atoms, 36 k-points, bands at 4 k-points): 10 s on 4 vCPUs (AMD EPYC).", "Together these used 15 vCPU-minutes."]}}